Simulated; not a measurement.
{"formula": "Cu2InAlSe4", "space_group": "I-4", "property": "relaxed structure and formation energy", "method": {"name": "r²SCAN", "program": "dft", "known_error": "On compounds other than oxides and halides in our tests, it missed measured formation enthalpies by 0.06 eV per atom and volumes by 1.6% on average. Its competing phases and elements may have used any of our builds. Put on one zero, their energies agreed within 0.13 meV per atom in nine of ten, but about one magnetic run in fifty ended in another state."}, "notes": ["A learned potential took the relaxation's first steps, and DFT finished it. No distortion of lower symmetry was looked for, except any that an order of spins or orbitals brings, so the crystal may be unstable against one.", "The hull is built from a list of measured and predicted phases of these elements, in the same method. Most of those were relaxed by a learned potential and then loosely by DFT, which in a few left the potential's cell as it was.", "In our tests the cohesive energies of 22 transition metals missed by 0.4 eV per atom on average, and a compound carries its elements' errors in proportion.", "A label such as Cu1 counts that element's sites, in the structure's order.", "Our list of phases has no other structure of this formula, so none was compared.", "The relaxed crystal is itself among the listed phases, one from the Materials Project.", "r²SCAN puts Cu's and Ag's filled d levels too high, so such a compound's gap is typically 0.6 to 1.1 eV too narrow, and can close."], "caution": "Some of these results are doubtful; see the notes after them.", "structure": {"cell": {"a": 5.697, "c": 11.364}, "sites": [["Cu", "2a", 0, 0, 0], ["Cu", "2c", 0, 0.5, 0.25], ["In", "2b", 0, 0, 0.5], ["Al", "2d", 0, 0.5, 0.75], ["Se", "8g", 0.2337, 0.2368, 0.8681]], "relaxed_in": "r²SCAN", "before_relaxation": {"source": "a calculated one from the Materials Project", "space_group": "I-4", "cell": {"a": 5.761, "c": 11.437}, "sites": [["Cu", "2a", 0, 0, 0], ["Cu", "2c", 0, 0.5, 0.25], ["In", "2b", 0, 0, 0.5], ["Al", "2d", 0, 0.5, 0.75], ["Se", "8g", 0.2333, 0.2367, 0.8679]]}}, "values": {"formation_energy_eV_per_atom": -0.652, "energy_above_hull_meV_per_atom": 4, "cohesive_energy_eV_per_atom": 3.64, "band_gap_eV": 0.69, "gap_is_direct": true, "least_direct_gap_eV": 0.69, "density_g_per_cm3": 5.27, "volume_Å3_per_atom": 23.05, "magnetic_order": "none", "dimensions_of_bonding": 3, "is_polar": false, "nearest_neighbours_Å": {"Al–Se": 2.41, "Cu–Se": 2.42, "In–Se": 2.61}, "neighbours": {"Cu1": "4 Se at 2.42 Å [CuSe₄ tetrahedron, angles 103 to 113°]", "Cu2": "4 Se at 2.43 Å [CuSe₄ tetrahedron]", "In": "4 Se at 2.61 Å [InSe₄ tetrahedron]", "Al": "4 Se at 2.41 Å [AlSe₄ tetrahedron]", "Se": "1 Al at 2.41 Å, 2 Cu at 2.42 and 2.43 Å and 1 In at 2.61 Å"}, "lowest_mixture_of_other_formulas": [{"formula": "CuAlSe2", "space_group": "I-42d", "share_of_atoms": 0.5, "formation_energy_eV_per_atom": -0.753, "structure_is_from": "the Materials Project"}, {"formula": "CuInSe2", "space_group": "I-42d", "share_of_atoms": 0.5, "formation_energy_eV_per_atom": -0.559, "structure_is_from": "the Materials Project"}], "energy_above_that_mixture_meV_per_atom": 4}, "notes_on_the_results": {"notes": ["With a gap as narrow as this crystal's, r²SCAN can put the wrong valley lowest, as it does in Ge.", "Through its 4 Se, each Cu shares corners with 4 Cu (Cu–Se–Cu 112°), 4 In and 4 Al. Through its 4 Se, In shares corners with 8 Cu and 4 Al. Through its 4 Se, Al shares corners with 8 Cu and 4 In.", "The formation energy is relative to fcc Cu, tetragonal In, fcc Al and trigonal Se.", "No moments survive from a start with parallel spins.", "The band gap is direct, at Γ."]}, "run_times": {"relaxation_and_ground_state": ["The learned potential PET-MAD, first guess at the structure, which DFT may not use (8 atoms): 10 s on 4 vCPUs (AMD EPYC).", "r²SCAN single point, 2 runs (8 atoms): 9 s (4×4×4 k-mesh, spin-polarised) and 9 s (200 k-points) on 4 vCPUs (AMD EPYC).", "r²SCAN single point (8 atoms, 256 k-points): 4 s on 16 vCPUs (AMD EPYC).", "r²SCAN relaxation (8 atoms, 5×5×5 k-mesh, 4 steps): 3 s on one H100 GPU.", "r²SCAN single point with band energies, 2 runs (8 atoms, 128 k-points): 13 s (bands at 3 k-points) and 30 s (bands at 97 k-points) on 4 vCPUs (AMD EPYC).", "Together these used 5.8 vCPU-minutes and 3 s of an H100."]}}